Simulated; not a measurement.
{"formula": "CuAu3GaAl", "space_group": "P2_1/m", "property": "orbital make-up of the electronic states", "method": {"name": "r²SCAN, with Löwdin's projections of the states", "program": "our DFT code", "known_error": "In our tests on 61 crystals, our DFT code and VASP agreed within 0.05 eV on a centre and 1 point on a share nine times in ten, but another choice of orbitals often changes a share by 10 to 60% of itself, and typically moves a centre by 0.1 eV, or by 0.3 for an early metal's d and 0.7 for a metal's p."}, "notes": ["Our DFT code projects the states on free atoms' orbitals, made orthogonal by Löwdin's method, and our own script averages over energy, so counts and shares are approximate.", "A shell's centre is the mean energy of the middle 80% of its filled states, over all its element's atoms, and its marks are the means around their 10% and 90% points. Its count includes its share of the bonds, so a formally empty shell has one too.", "Energies are from the Fermi level, and states are counted down to −12 eV, or −17 for Ga 4s, Ga 4p and Al 3p. A shell may have gaps between its marks, so its centre is a mean and needn't be a level. Weight in a distant band can pull a mark far out, and the centre too.", "Densities of states are of both spins, and are converged to about 5%, except beside narrow peaks and in dips. Those at the Fermi level are averaged over about 0.1 eV, so beside a steep edge they take in its tail.", "The rest of the states lies in shells that aren't named, such as most elements' outer s, or in no orbital, as between the atoms. Most metals' empty p shells aren't projected on, so their neighbours' counts and shares take in part of that weight.", "These states are calculated without spin–orbit coupling, which would split Au 5d."], "structure": {"cell": {"a": 6.578, "b": 3.597, "c": 8.59, "beta": 107.82}, "sites": [["Cu", "2e", 0.014, 0.25, 0.1092], ["Au", "2e", 0.3153, 0.25, 0.9194], ["Au", "2e", 0.3363, 0.25, 0.3961], ["Au", "2e", 0.7479, 0.25, 0.3537], ["Ga", "2e", 0.676, 0.25, 0.8411], ["Al", "2e", 0.9754, 0.25, 0.6547]], "relaxed_in": "r²SCAN", "starting_structure": "a calculated one from the Alexandria database"}, "values": {"filled_shells": {"Cu 3d": {"electrons_per_atom": 9.7, "centre_eV": -3.38, "lower_mark_eV": -4.9, "upper_mark_eV": -2.6}, "Au 5d": {"electrons_per_atom": 9.6, "centre_eV": -5.32, "lower_mark_eV": -6.9, "upper_mark_eV": -3.5}, "Ga 4s": {"electrons_per_atom": 1.4, "centre_eV": -6.8, "lower_mark_eV": -10.0, "upper_mark_eV": -1.2}, "Ga 4p": {"electrons_per_atom": 2.5, "centre_eV": -4.28, "lower_mark_eV": -8.0, "upper_mark_eV": -0.8}, "Al 3p": {"electrons_per_atom": 2.4, "centre_eV": -4.8, "lower_mark_eV": -8.6, "upper_mark_eV": -0.9}}, "states_at_the_fermi_level_per_eV_per_atom": 0.24, "mean_states_per_eV_per_atom_in_ranges_from_the_fermi_level": {"−1.5 to 0 eV": 0.27, "−0.3 to 0 eV": 0.25, "0 to 0.3 eV": 0.25, "0 to 1.5 eV": 0.29}, "shares_at_the_fermi_level_percent": {"Ga 4p": 22, "Al 3p": 18, "Au 5d": 14, "Ga 4s": 7, "Cu 3d": 6, "the rest": 32}, "states_at_the_fermi_level_per_eV_per_atom_of_its_element": {"Cu 3d": 0.084, "Au 5d": 0.069, "Ga 4s": 0.11, "Ga 4p": 0.32, "Al 3p": 0.27}}, "ground_state": {"method": "r²SCAN", "program": "our DFT code", "energy_above_hull_meV_per_atom": 59, "magnetic_order": "none"}, "notes_on_the_results": {"notes": ["Within 1.5 eV of the Fermi level the density of states, per eV and atom and averaged over about 0.1 eV, is highest (0.32) at the lower end of that range. Within 1.5 eV of the Fermi level it is lowest (0.23) at −0.30 eV."]}, "run_times": {"this_property": ["Our DFT code, r²SCAN single point with density of states (12 atoms, 300 k-points, 1,584-point k-mesh for the density of states): 51 s on 16 vCPUs (AMD EPYC)."]}}